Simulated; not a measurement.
{"formula": "Ra3Mn2IrO9", "space_group": "R-3m", "property": "magnetic ground state among collinear orders", "method": {"name": "r²SCAN+U (U = 1.7 eV on Mn)", "program": "dft", "known_error": "On oxides and halides with a U in our tests, it told rightly whether a magnet has a net moment or is an antiferromagnet in 158 of 184, missed measured ordered moments by 0.3 μB on average, and gave an order to 10 of 11 that really have none."}, "notes": ["The moments are spins alone, and a site's is that within a sphere whose radius is about 0.4 of its atom's shortest bond. That holds only a third to three quarters of a 4d or 5d ion's spin.", "A label such as O1 counts that element's sites, in the structure's order.", "The values with spin–orbit coupling rest on a further run, with no atom moved and the spins started along c. All the others leave it out.", "The polarisation is averaged over about 0.1 eV.", "Nearly all the compounds of Ra from which the hull is built are copies of like elements' compounds, so a missing competing phase is likelier than usual.", "The magnetic orders were compared without spin–orbit coupling, which is strong on Ir, and can change which is lowest."], "caution": "Some of these results are doubtful; see the notes after them.", "values": {"magnetic_order": "ferrimagnetic", "kind_of_order_is_decided_in_this_method": true, "net_moment_μB_per_formula_unit": 5.0, "magnetisation_T": 0.27, "site_moments_μB": {"Mn": 3.27, "Ir": -0.92, "O1": -0.03, "O2": -0.17}, "spin_polarisation_at_fermi_level_percent": 100, "whole_band_gap_of_the_insulating_spin_eV": 3.16, "with_spin_orbit": {"sizes_of_spin_moments_μB": {"Mn": 3.26, "Ir": 0.84, "O": {"from": 0.03, "to": 0.16}}, "net_spin_moment_μB_per_formula_unit": 5.16}, "without_it_on_the_same_k_points": {"sizes_of_spin_moments_μB": {"Mn": 3.27, "Ir": 0.92, "O": {"from": 0.03, "to": 0.17}}, "net_spin_moment_μB_per_formula_unit": 5.0}, "list_of_orders": [{"order": "parallel spins on Mn with Ir opposed", "energy_meV_per_magnetic_atom": 0}, {"order": "spins opposed in 1/3 of the Mn–Mn pairs at 3.89 Å and none at 5.34 Å", "energy_meV_per_magnetic_atom": 40}, {"order": "spins opposed in none of the Mn–Mn pairs at 3.89 Å and all at 5.34 Å", "energy_meV_per_magnetic_atom": 41}, {"order": "spins opposed in 1/3 of the Mn–Mn pairs at 3.89 Å and all at 5.34 Å", "energy_meV_per_magnetic_atom": 71}, {"order": "spins opposed in all of the Mn–Mn pairs at 3.89 Å and none at 5.34 Å", "energy_meV_per_magnetic_atom": 141}]}, "structure": {"cell": {"a": 5.863, "c": 21.792}, "sites": [["Ra", "3a", 0, 0, 0], ["Ra", "6c", 0, 0, 0.2193], ["Mn", "6c", 0, 0, 0.3775], ["Ir", "3b", 0, 0, 0.5], ["O", "9e", 0.5, 0, 0], ["O", "18h", 0.1489, 0.8511, 0.5568]], "relaxed_in": "r²SCAN+U (U = 1.7 eV on Mn)", "starting_structure": "a guess, made by putting other elements into another crystal's structure, with its cell estimated from like compounds, by learned potentials and a fit to DFT's volumes"}, "ground_state": {"method": "r²SCAN+U", "program": "dft", "energy_above_hull_meV_per_atom": 45}, "notes_on_the_results": {"notes": ["By their coarse meshes of k-points, the list's energies can be several meV off.", "Spins are opposed in all of the Ir–Mn pairs at 2.67 Å. The pairs that O bridges at over 140° are Mn–O–Mn at 3.89 Å (180°), all parallel.", "This is the lowest state found from 12 collinear starts. The list's distances and energies, per Mn or Ir atom, are from rougher runs with fewer k-points, on the structure relaxed from parallel spins. With the two compared states relaxed and with the full k-points, the best other state whose large spins aren't parallel (spins opposed in all of the pairs at 3.89 Å and none at 5.34 Å) lies 18.5 meV per Mn or Ir atom higher. The list leaves out further states, from +78 up.", "The best other state, which lay at +141 meV per Mn or Ir atom in the rougher runs, has relaxed into a structure that differs from the ground state's by a strain of up to 1.1% and shifts of up to 0.12 Å. A start with parallel spins that is relaxed from there reaches no clearly lower form.", "The electrons with a U may settle in several states, and this is the lowest that a search found in this cell.", "It is a half-metal, with its gap in the minority spin.", "The crystal comes out as a metal with its U, which suits insulators: a U favours moments, and an order of charges or orbitals that would open a gap can be missed."]}}